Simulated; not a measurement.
{"formula": "ZrCo3Al2", "space_group": "P4/mmm", "property": "optical response and colour of a metal", "method": {"name": "r²SCAN", "program": "dft", "known_error": "In our tests on 21 metals, its reflectance near 633 nm missed the measured one by 4 percentage points in the median, but by 19 to 28 in copper, TiN and AuAl₂, and in an earlier test by 38 in VN."}, "notes": ["The spectrum is that of independent particles, without local fields or spin–orbit coupling. The free electrons' damping isn't calculated, but taken as 0.1 eV. The transitions between bands are smeared by 0.1 eV, and their lifetimes, which would smooth peaks and dips, are left out.", "A reflectance is a flat surface's at normal incidence, and the colour is that of its mirror reflection in daylight. They and ε are means over polarisations. The film is free-standing and has that mean ε, and the sunlight is AM1.5G. The sphere is far smaller than the wavelength, and a value for a range is a mean over photon energy.", "These are the figures of the magnetic order that is given, and can change much with that order. The plasma energy and colour can be far off if the moments are false. Its magnetic order, with its orbitals, has less symmetry than the structure, and so adds to any difference between polarisations. Domains, or warmth, would average that part out.", "The lowest plasmon is taken as the first energy at which ε₁ rises through zero with an ε₂ under 2, or under 5 if that zero is sharp. The strongest peak of energy loss can lie far higher. Over 8 eV ε₁ often grazes zero, so the plasmon can be many eV wide, and another zero could have counted. Its energy hasn't been tested against measurement.", "The remaining notes are on the crystal's structure and ground state.", "r²SCAN puts the magnetic metals Cr, Fe and Co too low in energy beside many of their compounds, so one that has been made can seem unstable, most of all where that element is among its competing phases.", "r²SCAN can give a metal moments that are too large, or that the real one lacks, and can choose the wrong order."], "caution": "The crystal's structure or ground state is in some doubt; see the notes after the results.", "values": {"unscreened_plasma_energy_of_free_electrons_eV": 3.54, "polarisation_of_plasmon_and_onset": "along c", "lowest_plasmon_eV": 18.66, "interband_onset_eV": null, "reflectance_percent": {"450 nm": 47, "550 nm": 50, "633 nm": 52, "650 nm": 52}, "permittivity_at_633_nm": {"ε1": 2.9, "ε2": 20}, "interband_ε2": {"0.5 eV": 47, "0.75 eV": 30, "1 eV": 23, "1.25 eV": 24, "1.5 eV": 23, "2 eV": 20, "3 eV": 13, "5 eV": 12}, "colour_CIELAB": {"L*": 76, "a*": -1, "b*": 4, "C*": 4}, "sunlight_absorbed_by_an_opaque_piece_percent": 47, "daylight_through_a_10_nm_film_percent": 24, "width_of_hyperbolic_range_eV": null, "absorption_of_a_small_sphere_in_water_um2_per_um3": {"400 to 700 nm": 15, "700 to 1350 nm": 5.5}, "mean_interband_ε2_from_800_to_2500_nm": 28}, "structure": {"cell": {"a": 2.955, "c": 9.05}, "sites": [["Zr", "1a", 0, 0, 0], ["Co", "1d", 0.5, 0.5, 0.5], ["Co", "2h", 0.5, 0.5, 0.1895], ["Al", "2g", 0, 0, 0.3458]], "relaxed_in": "r²SCAN", "starting_structure": "a guess, made by putting other elements into a known structure and scaling its cell"}, "ground_state": {"method": "r²SCAN", "program": "dft", "energy_above_hull_meV_per_atom": 139, "magnetic_order": "antiferromagnetic"}, "notes_on_the_results": {"notes": ["The free electrons' plasma energy is 3.54 eV (3.4 across c and 3.9 along c). The plasmon is given for light polarised along c, where the crystal conducts best. That polarisation's ε₁ first rises through zero at 1.36 eV, but with an ε₂ of 18 that is too damped to count as a plasmon. The lowest zero that is sharp, or has little loss, is the plasmon at 18.66 eV.", "For light polarised along c, the ε₂ of the transitions between bands is already over 1 at 0.3 eV, the lowest energy that is looked at, so no onset is given. A clear window, in which it stays under 1 just above the plasmon, is looked for only where the plasmon lies under 5 eV.", "At 633 nm, depending on the polarisation, the reflectance runs from 50 to 55%, a contrast of 5 points.", "The absorption of a small sphere of it in water has no strong, clear peak between 0.5 and 5 eV, but rises to 39 μm² per μm³ by 5 eV. The sphere's plasmon needs ε₁ near −3.5 and a small ε₂.", "From 0.81 eV to 1.36 eV, ε₁ is negative for one polarisation and positive for another, and that is the widest of several such stretches. But to count as hyperbolic it has to be larger in size than ε₂ in both, and no such range is 0.05 eV wide. Within that stretch it comes nearest at 0.96 eV, where ε is 4.9 + 25i across c and −6.9 + 22i along c.", "The order of its spins splits polarisations that the structure makes alike, so its contrast between polarisations and any hyperbolic range may owe something to that order, and aren't given as values.", "The remaining notes are on the crystal's structure and ground state.", "In its magnetic order, a distortion strains the crystal by up to 1.8%, which is averaged out in the structure that is given."]}, "run_times": {"this_property": ["r²SCAN single point with independent-particle optics (12 atoms, 576 k-points, 161 bands, k·p interpolation between the k-points, spin-polarised): 93 s on 16 vCPUs (AMD EPYC)."]}}